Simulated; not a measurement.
{"formula": "Cu2HfTe2S", "space_group": "C2/m", "property": "a calculation that gave no result", "of": {"calculation": "the study of a defect in DD-RSH-CAM", "settings": {"put": "vacancy", "on": "Te"}}, "method": {"name": "the study of a defect in DD-RSH-CAM, for the crystal as relaxed in r²SCAN", "program": "dft"}, "notes": ["The remaining notes are on the crystal's structure and ground state.", "r²SCAN puts Cu's and Ag's filled d levels too high, so such a compound's gap is typically 0.6 to 1.1 eV too narrow, and can close."], "structure": {"cell": {"a": 20.422, "b": 3.977, "c": 7.238, "beta": 103.85}, "sites": [["Cu", "4i", 0.0536, 0, 0.1445], ["Cu", "4i", 0.2872, 0, 0.5806], ["Hf", "4i", 0.3565, 0, 0.9692], ["Te", "4i", 0.0689, 0, 0.7899], ["Te", "4i", 0.2511, 0, 0.2164], ["S", "4i", 0.403, 0, 0.6972]], "relaxed_in": "r²SCAN", "starting_structure": "a calculated one from the Open Quantum Materials Database"}, "ground_state": {"method": "r²SCAN", "program": "dft", "energy_above_hull_meV_per_atom": 53, "magnetic_order": "none"}, "notes_on_the_results": {"notes": ["In r²SCAN the crystal has almost no gap, so it has no permittivity from which to take a share of exact exchange."]}}